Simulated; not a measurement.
{"formula": "La2Pt3Al4Si2", "space_group": "Cmmm", "property": "orbital make-up of the electronic states", "method": {"name": "r²SCAN, with Löwdin's projections of the states", "program": "our DFT code", "known_error": "In our tests on 61 crystals, our DFT code and VASP agreed within 0.05 eV on a centre and 1 point on a share nine times in ten, but another choice of orbitals often changes a share by 10 to 60% of itself, and typically moves a centre by 0.1 eV, or by 0.3 for an early metal's d and 0.7 for a metal's p."}, "notes": ["Our DFT code projects the states on free atoms' orbitals, made orthogonal by Löwdin's method, and our own script averages over energy, so counts and shares are approximate.", "A shell's centre is the mean energy of the middle 80% of its filled states, over all its element's atoms, and its marks are the means around their 10% and 90% points. Its count includes its share of the bonds, so a formally empty shell has one too.", "Energies are from the Fermi level, and states are counted down to −12 eV, or −17 for La 5d, Al 3p and Si 3p. A shell may have gaps between its marks, so its centre is a mean and needn't be a level. Weight in a distant band can pull a mark far out, and the centre too.", "Densities of states are of both spins, and are converged to about 5%, except beside narrow peaks and in dips. Those at the Fermi level are averaged over about 0.1 eV, so beside a steep edge they take in its tail.", "The rest of the states lies in shells that aren't named, such as most elements' outer s, or in no orbital, as between the atoms. Most metals' empty p shells aren't projected on, so their neighbours' counts and shares take in part of that weight.", "The d shell of La is wide enough to take in part of the neighbours' states, so its weight in the filled states and at the Fermi level can be too high.", "The f shell of La is empty in the free atom, so its count is mixed in from other states, and its weight in the filled states and at the Fermi level depends much on the projection.", "These states are calculated without spin–orbit coupling, which would split Pt 5d."], "values": {"filled_shells": {"La 5d": {"electrons_per_atom": 2.1, "centre_eV": -2.6, "lower_mark_eV": -7.3, "upper_mark_eV": -0.3}, "La 4f": {"electrons_per_atom": 0.2, "centre_eV": -1.99, "lower_mark_eV": -5.2, "upper_mark_eV": -0.2}, "Pt 5d": {"electrons_per_atom": 9.0, "centre_eV": -4.0, "lower_mark_eV": -5.5, "upper_mark_eV": -2.4}, "Al 3p": {"electrons_per_atom": 2.1, "centre_eV": -3.57, "lower_mark_eV": -7.5, "upper_mark_eV": -0.4}, "Si 3p": {"electrons_per_atom": 2.8, "centre_eV": -3.14, "lower_mark_eV": -7.1, "upper_mark_eV": -0.8}}, "states_at_the_fermi_level_per_eV_per_atom": 0.43, "mean_states_per_eV_per_atom_in_ranges_from_the_fermi_level": {"−1.5 to 0 eV": 0.49, "−0.3 to 0 eV": 0.5, "0 to 0.3 eV": 0.47, "0 to 1.5 eV": 0.35}, "shares_at_the_fermi_level_percent": {"Al 3p": 31, "La 5d": 27, "Pt 5d": 13, "Si 3p": 11, "La 4f": 3, "the rest": 14}, "states_at_the_fermi_level_per_eV_per_atom_of_its_element": {"La 5d": 0.65, "La 4f": 0.079, "Pt 5d": 0.2, "Al 3p": 0.37, "Si 3p": 0.26}}, "structure": {"cell": {"a": 4.18, "b": 23.97, "c": 4.28}, "sites": [["La", "4i", 0, 0.1744, 0], ["Pt", "2a", 0, 0, 0], ["Pt", "4j", 0, 0.3785, 0.5], ["Al", "4i", 0, 0.4395, 0], ["Al", "4j", 0, 0.0594, 0.5], ["Si", "4j", 0, 0.277, 0.5]], "relaxed_in": "r²SCAN", "starting_structure": "a calculated one, made by putting other elements into a structure from the Materials Project or the Crystallography Open Database and relaxing it with the learned potential PET-OMat"}, "ground_state": {"method": "r²SCAN", "program": "our DFT code", "energy_above_hull_meV_per_atom": 18, "magnetic_order": "none"}, "notes_on_the_results": {"notes": ["Within 1.5 eV of the Fermi level the density of states, per eV and atom and averaged over about 0.1 eV, is highest (0.59) at −0.50 eV. Within 1.5 eV of the Fermi level it is lowest (0.21) at +1.30 eV."]}, "run_times": {"this_property": ["Our DFT code, r²SCAN single point with density of states (11 atoms, 648 k-points, 3,840-point k-mesh for the density of states): 54 s on 16 vCPUs (AMD EPYC)."]}}